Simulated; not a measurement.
{"formula": "CeScO2Se", "space_group": "P4mm", "property": "Bader charges", "method": {"name": "r²SCAN, with Bader's analysis of the density", "program": "our DFT code", "known_error": "In our tests on over 100 crystals, our DFT code's and VASP's mean charges of an element differed by 0.01 e in the median, and by about 0.3 e at most, in perchlorates, where our DFT code's match a calculation with all the electrons."}, "notes": ["A Bader charge is not an oxidation state: in a salt it's usually smaller, and in an alloy it also counts how the atoms share the space.", "Our own script averages the atoms' charges, and gives any maximum of the density on a bond between two like atoms of a non-metal or metalloid to those atoms.", "The remaining notes are on the crystal's structure and ground state.", "r²SCAN leaves the 4f electron of trivalent Ce at the Fermi level, which can make an insulator a metal. A partly filled 4f shell has several states in r²SCAN, and a calculation can end in one that is up to 0.1 eV per atom above the lowest.", "Beside the open 4f shell of trivalent Ce, Eu or Yb, the gap in r²SCAN usually opens at the 4f levels, and was 4 to 8 times too narrow in our tests on five oxides.", "r²SCAN can choose the wrong magnetic order, or give one to a crystal that really has none."], "caution": "The crystal's structure or ground state is in some doubt; see the notes after the results.", "structure": {"cell": {"a": 3.972, "c": 6.062}, "sites": [["Ce", "1a", 0, 0, 0], ["Sc", "1b", 0.5, 0.5, 0.3299], ["O", "2c", 0.5, 0, 0.2243], ["Se", "1b", 0.5, 0.5, 0.7621]], "relaxed_in": "r²SCAN", "starting_structure": "a calculated one from the Alexandria database"}, "values": {"mean_charges_e": {"Ce": 2.01, "Sc": 2.03, "O": -1.36, "Se": -1.31}, "mean_basin_volumes_Å3": {"Ce": 18.8, "Sc": 9.8, "O": 15.0, "Se": 36.8}}, "ground_state": {"method": "r²SCAN", "program": "our DFT code", "energy_above_hull_meV_per_atom": 33, "magnetic_order": "antiferromagnetic", "kind_of_order_is_decided_in_this_method": false}, "notes_on_the_results": {"notes": ["The remaining notes are on the crystal's structure and ground state.", "The magnetic order is undecided, since the states that were compared may fill their orbitals differently."]}, "run_times": {"this_property": ["Our DFT code, r²SCAN single point with Bader charges (10 atoms, 224 k-points, spin-polarised): 62 s on 4 vCPUs (Intel Xeon)."]}}